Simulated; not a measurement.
{"formula": "Te2Se", "space_group": "Pnnm", "property": "one free layer's structure and bands, and the energy to peel it off the crystal", "method": {"name": "r²SCAN+rVV10, with HSE06 for the gap that is marked so", "program": "dft", "known_error": "In our tests its exfoliation energies lay within the wide scatter of measurements for three crystals and 35% under the one measurement for a fourth, the gaps of 11 monolayers were on average a fifth narrower than tunnelling spectra give on a substrate (which itself narrows them), and the ionisation energies of three dichalcogenides were within 0.15 eV of the usual values on a substrate, so that with the narrow gaps their affinities came out 0.4 to 0.6 eV too large, while wide-gap BN's ionisation energy was 1.5 eV too small. Those tests were all without HSE06."}, "notes": ["Energies are for each Å² that the layer has in the crystal.", "X lies along the layer's a, and Y along its b.", "The layer's other figures leave out spin–orbit coupling.", "The shortest contact between the crystal's layers is Te–Se.", "The layer was relaxed with about 14 Å of vacuum between its images, keeping its symmetry, and wasn't tested for distortions or unstable vibrations. Its cell is converged to about 0.3% by its stress, with any steps made between relaxations in fixed cells.", "The space group and the ground state are the bulk crystal's, as are the sizes of the errors in the later notes, though their warnings about the method hold for the layer too.", "The remaining notes are on the crystal's structure and ground state.", "The ground state's two gaps alone don't show whether spin–orbit coupling has inverted the bands.", "With spin–orbit coupling a gap in r²SCAN+rVV10 is usually too narrow, unless the bands are inverted, so it needn't be nearer the real one than the gap without."], "caution": "Some of these results are doubtful; see the notes after them.", "structure": {"free_layer": {"layer_group_in_its_standard_setting": "p2/m11", "cell": {"a": 3.975, "b": 5.3, "gamma": 90.0}, "columns": ["element", "x", "y", "height_Å"], "atoms": [["Te", 0.0, 0.1699, -1.019], ["Te", 0.0, 0.8301, 1.019], ["Se", 0.5, 0.5, 0.0]], "relaxed_in": "r²SCAN+rVV10"}, "bulk_crystal": {"cell": {"a": 5.036, "b": 9.794, "c": 3.962}, "sites": [["Te", "4g", 0.1618, 0.3868, 0], ["Se", "2a", 0, 0, 0]], "relaxed_in": "r²SCAN+rVV10", "starting_structure": "a calculated one from the Alexandria database"}}, "values": {"exfoliation_energy_meV_per_Å2": 20.7, "exfoliation_energy_meV_per_atom": 138, "exfoliation_energy_from_a_better_stacking_meV_per_Å2": 25.6, "layer_band_gap_eV": 0.93, "layer_gap_is_direct": false, "layer_least_direct_gap_eV": 1.13, "layer_valence_top_at": "Γ", "layer_conduction_bottom_at": "a point 0.2 of the way from Γ to X", "layer_band_gap_hse06_eV": 1.17, "layer_band_gap_with_spin_orbit_eV": 0.79, "layer_ionisation_energy_eV": 4.52, "layer_electron_affinity_eV": 3.59, "layer_magnetic_order": "none", "layer_thickness_between_outermost_nuclei_Å": 2.04, "layer_strain_when_freed_percent": {"least": 0.3, "greatest": 5.2}, "layer_spacing_in_the_crystal_Å": 4.9, "shortest_contact_between_layers_Å": 3.88}, "ground_state": {"method": "r²SCAN+rVV10", "program": "dft", "energy_above_hull_meV_per_atom": 112, "magnetic_order": "none"}, "notes_on_the_results": {"notes": ["By an estimate from runs of rigid layers, the crystal would gain 4.8 meV/Å² by sliding its layers to another stacking.", "Where the edges lie is less sure than the gap, since other valleys may come close.", "In HSE06, by the DFT code, at the same positions and without spin–orbit coupling, the layer's gap is 1.17 eV, indirect by 0.22 eV. The crystal's gap in HSE06 is 0.55 eV.", "In the DFT code's r²SCAN+rVV10, the layer's gap is 0.79 eV with spin–orbit coupling and 0.93 eV without.", "The remaining notes are on the crystal's structure and ground state.", "The crystal lies 112 meV per atom above another structure of this formula, one from our own calculations in space group C2, whose strongest bonds, judged by their lengths, form chains.", "In r²SCAN+rVV10, a gap as narrow as this crystal's is often half the real one, or less."]}, "run_times": {"this_property": ["r²SCAN+rVV10 single point, 20 runs: from 7 s (3 atoms, 40 k-points, cell with vacuum) to 34 s (6 atoms, 192 k-points) on 4 vCPUs (AMD EPYC), summing to 7.0 min.", "r²SCAN+rVV10 single point, 7 runs (6 atoms, 192 k-points): 8 to 13 s each on 16 vCPUs (AMD EPYC), summing to 74 s.", "r²SCAN+rVV10 relaxation in a fixed cell, 6 runs (3 atoms, 48 k-points, cell with vacuum): from 15 s (4 steps) to 18 s (5 steps) on 4 vCPUs (AMD EPYC), summing to 95 s.", "r²SCAN+rVV10 single point with band energies, 4 runs (3 atoms, 48 k-points, cell with vacuum): from 10 s (bands at 13 k-points) to 20 s (bands at 113 k-points) on 4 vCPUs (AMD EPYC), summing to 57 s.", "HSE06 single point with band energies, 2 runs (bands at 6 k-points): 14 s (3 atoms, 50 k-points) and 25 s (6 atoms, 108 k-points) on 16 vCPUs (AMD EPYC).", "r²SCAN+rVV10+SOC single point with band energies, 2 runs (3 atoms, 40 k-points, cell with vacuum): 8 s (bands at 14 k-points) and 10 s (with a search for the band edges over many further k-points) on 16 vCPUs (AMD EPYC).", "Together these used 73 vCPU-minutes."]}}